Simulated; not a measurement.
{"formula": "CoSb", "space_group": "P6_3/mmc", "property": "Mössbauer parameters", "of": {"nucleus": "121Sb"}, "method": {"name": "r²SCAN", "program": "dft", "known_error": "In our tests its isomer shifts missed 16 measured ones by 0.5 mm/s on average, and its quadrupole couplings missed 83 measured ones of various elements, three of them Sb's, by 10% in the median."}, "notes": ["The parameters are for atoms at rest. Velocities are for the γ ray of 37.13 keV. The coupling is eQVzz, for the ground level's tabulated quadrupole moment Q of −543 mb (Stone, IAEA, INDC(NDS)-0833, 2021).", "The hyperfine field rests on the calculated magnetic order, leaves out its orbital and dipolar parts, and isn't given as a value. At Sb in Pd₂MnSb it was 15% too large (Phys. Rev. C 13, OSTI 7362589).", "The isomer shift is against InSb, from the density at the nucleus by a straight line that is fitted to the measured shifts of 16 sites. In our tests that line put InSb itself at +0.47 mm/s, and not at zero. How well it ranks similar crystals hasn't been tested.", "Spin–orbit coupling is left out, which can move the gradients at and beside Sb. In our tests it moved some heavy elements' by next to nothing, and Bi's in Bi₂Se₃ by over half.", "The gradients are those of the magnetic state, whose order, uneven filling of the orbitals or slight distortion can give a site a gradient or an asymmetry that the structure's symmetry forbids.", "The remaining notes are on the crystal's structure and ground state.", "r²SCAN puts the magnetic metals Cr, Fe and Co too low in energy beside many of their compounds, so one that has been made can seem unstable, most of all where that element is among its competing phases.", "r²SCAN can give a metal moments that are too large, or that the real one lacks, and can choose the wrong order."], "caution": "The crystal's structure or ground state is in some doubt; see the notes after the results.", "values": {"sites": {"Sb": {"isomer_shift_mm_per_s": 1.17, "quadrupole_coupling_mm_per_s": -4.78, "Vzz_1e21_V_per_m2": 10.9, "asymmetry": 0.01, "Vzz_axis": "along c", "contact_hyperfine_field_T": null}}}, "structure": {"cell": {"a": 3.871, "c": 5.158}, "sites": [["Co", "2a", 0, 0, 0], ["Sb", "2c", "1/3", "2/3", 0.25]], "relaxed_in": "r²SCAN", "starting_structure": "a measured one from the Crystallography Open Database"}, "ground_state": {"method": "r²SCAN", "program": "dft", "energy_above_hull_meV_per_atom": 68, "magnetic_order": "antiferromagnetic"}, "notes_on_the_results": {"notes": ["At Sb the calculation gives a contact hyperfine field of zero.", "By Löwdin's projections, Sb's valence shell holds 1.66 s and 3.46 p electrons, of which the p orbital along the axis of Vzz holds 1.10 electrons, and the two across it 1.18 each on average. These counts move charge from anions to cations, so they compare only between sites with like neighbours, and to about 0.03 electron. In our tests an imbalance of under 0.2 electron followed the gradient poorly. In a few test crystals an s electron was worth about −19 mm/s of shift, and a p electron +1.", "The remaining notes are on the crystal's structure and ground state.", "In its magnetic order, a distortion strains the crystal by up to 0.3%, which is averaged out in the structure that is given."]}, "run_times": {"this_property": ["r²SCAN single point with electric field gradients, 2 runs (8 atoms, spin-polarised): 45 s (1,344 k-points) and 65 s (2,970 k-points) on 16 vCPUs (AMD EPYC).", "r²SCAN single point (8 atoms, 1,950 k-points, spin-polarised): 79 s on 16 vCPUs (AMD EPYC).", "Together these used 50 vCPU-minutes."]}}